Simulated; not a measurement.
{"formula": "CsNa3P4O12·4H2O", "space_group": "Imm2", "property": "refractive index and optical absorption", "method": {"name": "r²SCAN by independent particles, moved to HSE06's gap, without excitons, local fields, phonons or spin–orbit coupling", "program": "dft", "known_error": "In our tests on 54 crystals with direct gaps over 1.2 eV, it missed the refractive index measured below the gap by 3% on average, while Abbe numbers were about a quarter too high, and absorption near the edge was often only half the measured."}, "notes": ["The onsets share the error of HSE06's gap. In our tests on 19 crystals other than halides to which it gave over 6 eV, HSE06 missed the measured gap, mostly an edge of absorption, by 0.65 eV on average, and was usually too narrow.", "The remaining notes are on the crystal's structure and ground state.", "The gap in r²SCAN is typically 20 to 30% too narrow, by our tests."], "values": {"refractive_index_at_long_wavelengths": 1.5, "electronic_permittivity": 2.24, "refractive_index_at_589_nm": 1.51, "refractive_index_at_589_nm_by_polarisation": {"along a": 1.51, "along b": 1.49, "along c": 1.52}, "birefringence_at_long_wavelengths": 0.022, "birefringence_at_589_nm": 0.022, "abbe_number": 80, "onset_of_direct_absorption_at_1_per_μm_eV": 7.54, "onset_above_band_gap_eV": 0.5, "onset_of_direct_absorption_at_10_per_μm_eV": 8.81, "direct_absorption_at_589_nm_per_μm": 0, "efficiency_of_an_ideal_solar_cell_0.5_μm_thick_by_direct_absorption_percent": 0.0}, "structure": {"cell": {"a": 7.765, "b": 14.376, "c": 6.949}, "sites": [["Cs", "2a", 0, 0, -0.0099], ["Na", "2b", 0, 0.5, 0.3217], ["Na", "4d", 0, 0.2795, 0.2729], ["H", "8e", 0.0993, 0.2444, 0.9038], ["H", "8e", 0.0989, 0.3598, 0.6557], ["P", "8e", 0.1952, 0.1018, 0.5039], ["O", "4c", 0.2016, 0, 0.4043], ["O", "4d", 0, 0.1066, 0.5802], ["O", "4d", 0, 0.2147, 0.9626], ["O", "4d", 0, 0.3696, 0.5718], ["O", "8e", 0.1962, 0.3953, 0.1789], ["O", "8e", 0.2215, 0.169, 0.3429]], "relaxed_in": "r²SCAN", "starting_structure": "a measured one from the Crystallography Open Database"}, "ground_state": {"method": "r²SCAN", "program": "dft", "energy_above_hull_meV_per_atom": 33, "magnetic_order": "none"}, "notes_on_the_results": {"notes": ["Every transition is moved up by 1.15 eV, which makes the least direct gap 7.19 eV, as in HSE06. The band gap in HSE06 is 7.04 eV, and without phonons nothing is absorbed between the two.", "The transition across r²SCAN's least direct gap, at Γ, is forbidden or nearly so: its Kane energy 2|p|²/m is under 0.01 eV. The first transition at that point whose mean Kane energy is 1 eV or more lies 0.99 eV higher.", "Direct absorption that is under 1 per μm, but can still matter in a thick piece, begins at the least direct gap of 7.19 eV.", "Some polarisation reaches 1 per μm at 7.31 eV, and at 7.74 eV all of them do, a spread of 0.43 eV. By axis, it is first reached at 7.74 eV along a, 7.31 eV along b and 7.55 eV along c.", "Up to 14 eV, the mean ε₂, smoothed, has a peak of 2.8 at 11.0 eV."]}, "run_times": {"this_property": ["HSE06 single point with band energies (32 atoms, 16 k-points, bands at 4 k-points): 31 s on 16 vCPUs (AMD EPYC).", "r²SCAN single point with independent-particle optics, 2 runs (32 atoms, 48 k-points): 37 s (1 k-point for the optics, 62 empty bands) and 9.8 min (93 empty bands) on 4 vCPUs (AMD EPYC).", "Together these used 50 vCPU-minutes."]}}